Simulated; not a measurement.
{"formula": "C16H18ClNO3", "space_group": "P2_1", "property": "orbital make-up of the electronic states", "method": {"name": "r²SCAN+rVV10, with Löwdin's projections of the states", "program": "our DFT code", "known_error": "In our tests on 61 crystals, our DFT code and VASP agreed within 0.05 eV on a centre and 1 point on a share nine times in ten, but another choice of orbitals often changes a share by 10 to 60% of itself, and typically moves a centre by 0.1 eV, or by 0.3 for an early metal's d and 0.7 for a metal's p."}, "notes": ["Our DFT code projects the states on free atoms' orbitals, made orthogonal by Löwdin's method, and our own script averages over energy, so counts and shares are approximate.", "A shell's centre is the mean energy of the middle 80% of its filled states, over all its element's atoms, and its marks are the means around their 10% and 90% points. Its count includes its share of the bonds, so a formally empty shell has one too.", "What a shell has below the lowest energy that is counted, as in the 2s bands of N, O and F, is left out, so its count can be short.", "Energies are from the valence-band top, and states are counted down to −12 eV. A shell may have gaps between its marks, so its centre is a mean and needn't be a level. Weight in a distant band can pull a mark far out, and the centre too.", "The shares of the highest filled and the lowest empty state are means over any states that are degenerate with them. Those within 0.3 eV can differ, since a flatter band nearby can outweigh that state.", "The rest of the states lies in shells that aren't named, such as most elements' outer s, or in no orbital, as between the atoms.", "The remaining notes are on the crystal's structure and ground state.", "In a crystal of molecules, the gap in r²SCAN+rVV10 was typically 35 to 45% narrower than by G₀W₀ in our tests."], "caution": "The crystal's structure or ground state is in some doubt; see the notes after the results.", "values": {"filled_shells": {"C 2p": {"electrons_per_atom": 2.8, "centre_eV": -4.37, "lower_mark_eV": -8.9, "upper_mark_eV": -0.6}, "H 1s": {"electrons_per_atom": 0.6, "centre_eV": -5.46, "lower_mark_eV": -9.6, "upper_mark_eV": -2.5}, "O 2p": {"electrons_per_atom": 4.8, "centre_eV": -2.92, "lower_mark_eV": -7.3, "upper_mark_eV": -0.3}, "N 2p": {"electrons_per_atom": 4.0, "centre_eV": -6.97, "lower_mark_eV": -9.2, "upper_mark_eV": -3.3}, "Cl 3p": {"electrons_per_atom": 5.1, "centre_eV": -2.79, "lower_mark_eV": -6.1, "upper_mark_eV": -1.0}}, "shares_within_0.3_eV_of_the_valence_band_top_percent": {"C 2p": 50, "O 2p": 35, "Cl 3p": 11, "H 1s": 1, "N 2p": 1, "the rest": 2}, "shares_within_0.3_eV_of_the_conduction_band_bottom_percent": {"C 2p": 88, "H 1s": 1, "O 2p": 1, "Cl 3p": 1, "the rest": 9}, "shares_of_the_highest_filled_state_percent": {"O 2p": 44, "C 2p": 42, "Cl 3p": 11, "H 1s": 1, "the rest": 1}, "shares_of_the_lowest_empty_state_percent": {"C 2p": 89, "H 1s": 1, "O 2p": 1, "Cl 3p": 1, "the rest": 8}}, "structure": {"cell": {"a": 10.447, "b": 5.786, "c": 12.641, "beta": 107.3}, "sites": [["C", "2a", -0.0116, 0, 0.1073], ["C", "2a", 0.0678, 0.3674, 0.7003], ["C", "2a", 0.0108, 0.7266, 0.255], ["C", "2a", 0.0885, 0.6425, 0.8471], ["C", "2a", 0.039, 0.7931, 0.1587], ["C", "2a", 0.1171, 0.5776, 0.7504], ["C", "2a", 0.2037, 0.7291, 0.7026], ["C", "2a", 0.2519, 0.2861, 0.476], ["C", "2a", 0.2969, 0.195, 0.2659], ["C", "2a", 0.3418, 0.626, 0.7165], ["C", "2a", 0.301, 0.1574, 0.1585], ["C", "2a", 0.3522, 0.4383, 0.4415], ["C", "2a", 0.3413, 0.4028, 0.32], ["C", "2a", 0.3491, 0.3302, 0.1046], ["C", "2a", 0.3877, 0.5757, 0.2634], ["C", "2a", 0.3917, 0.5412, 0.1556], ["H", "2a", 0.0117, 0.0535, 0.033], ["H", "2a", 0.0352, 0.8098, 0.5676], ["H", "2a", 0.0908, 0.3138, 0.6257], ["H", "2a", 0.0514, 0.5668, 0.2962], ["H", "2a", 0.1265, 0.8059, 0.8864], ["H", "2a", 0.1029, 0.6846, 0.1259], ["H", "2a", 0.1402, 0.6263, 0.5347], ["H", "2a", 0.185, 0.9069, 0.5531], ["H", "2a", 0.2141, 0.8986, 0.7426], ["H", "2a", 0.2591, 0.0585, 0.3074], ["H", "2a", 0.268, -0.0052, 0.1172], ["H", "2a", 0.3335, 0.4514, 0.682], ["H", "2a", 0.3291, 0.6194, 0.4539], ["H", "2a", 0.3964, 0.615, 0.8044], ["H", "2a", 0.3996, 0.7323, 0.6758], ["H", "2a", 0.424, 0.7369, 0.3057], ["H", "2a", 0.4286, 0.6743, 0.1119], ["H", "2a", 0.4538, 0.9907, 0.5064], ["O", "2a", 0.1359, 0.3695, 0.4613], ["O", "2a", 0.2893, 0.0904, 0.5158], ["O", "2a", 0.4823, 0.3816, 0.5092], ["N", "2a", 0.136, 0.7724, 0.5818], ["Cl", "2a", 0.3587, 0.2764, 0.9718]], "relaxed_in": "r²SCAN+rVV10", "starting_structure": "a measured one from the Crystallography Open Database"}, "ground_state": {"method": "r²SCAN+rVV10", "program": "our DFT code", "energy_above_hull_meV_per_atom": 182, "magnetic_order": "none"}, "notes_on_the_results": {"notes": ["The remaining notes are on the crystal's structure and ground state.", "The crystal's relaxation moved far from the starting structure.", "Its volume ends 8% smaller than in the measured structure from which it began. The calculation leaves out thermal and zero-point expansion."]}, "run_times": {"this_property": ["Our DFT code, r²SCAN+rVV10 single point with density of states (78 atoms, 45 k-points, 300-point k-mesh for the density of states): 6.5 min on 16 vCPUs (Intel Xeon)."]}}